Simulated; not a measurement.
{"formula": "Nb2Fe3Ge", "space_group": "P6_3/mmc", "property": "electric field gradients and quadrupole couplings", "method": {"name": "r²SCAN", "program": "dft", "known_error": "In our tests on 74 crystals, none a known magnet or with a U, 83 quadrupole couplings lay typically 10% from the measured ones, but small ones can be far off, and in four salts with nearly degenerate d orbitals Fe's Mössbauer splittings were mostly 1.6 to 3 times too large."}, "notes": ["The gradients are for atoms at rest. Vzz is the tensor's principal value of largest size. A coupling is the size of eQVzz/h, for the isotope's tabulated quadrupole moment Q (Stone, IAEA, INDC(NDS)-0833, 2021).", "The gradients are those of the magnetic state, whose order, uneven filling of the orbitals or slight distortion can give a site a gradient or an asymmetry that the structure's symmetry forbids. Where it makes a site's atoms differ, the largest is given. An NQR line leaves out the hyperfine field of that order, which would split it.", "The remaining notes are on the crystal's structure and ground state.", "r²SCAN puts the magnetic metals Cr, Fe and Co too low in energy beside many of their compounds, so one that has been made can seem unstable, most of all where that element is among its competing phases.", "r²SCAN can give a metal moments that are too large, or that the real one lacks, and can choose the wrong order."], "caution": "Some of these results are doubtful; see the notes after them.", "values": {"sites": {"Nb": {"Vzz_1e21_V_per_m2": -3.71, "asymmetry": 0.0, "Vzz_axis": "along c (towards a neighbouring Nb)", "isotope": "93Nb", "quadrupole_coupling_size_MHz": 28.7, "highest_NQR_line_MHz": 4.79}, "Fe": {"Vzz_1e21_V_per_m2": -3.96, "asymmetry": 0.73}, "Ge": {"Vzz_1e21_V_per_m2": -2.89, "asymmetry": 0.0, "isotope": "73Ge", "quadrupole_coupling_size_MHz": 13.7, "highest_NQR_line_MHz": 2.28}}}, "structure": {"cell": {"a": 4.856, "c": 8.151}, "sites": [["Nb", "4f", "1/3", "2/3", 0.0634], ["Fe", "6h", 0.8286, 0.6572, 0.25], ["Ge", "2a", 0, 0, 0]], "relaxed_in": "r²SCAN", "starting_structure": "a calculated one from the Open Quantum Materials Database"}, "ground_state": {"method": "r²SCAN", "program": "dft", "energy_above_hull_meV_per_atom": 19, "magnetic_order": "antiferromagnetic"}, "notes_on_the_results": {"notes": ["By Löwdin's projections, Nb's d orbitals hold 4.42 electrons, and dxy + dx²−y² − (dxz + dyz)/2 − dz² is +0.01, with z along the axis of Vzz. These counts move charge from anions to cations, so they compare only between sites with like neighbours, and to about 0.03 electron. A positive imbalance makes Vzz more positive, but uneven p orbitals, which aren't counted, often outweigh it.", "At Fe and Ge, a coarser mesh of k-points may change the gradient by up to a quarter, or by 0.04 × 10²¹ V/m² where it is small."]}, "run_times": {"this_property": ["r²SCAN single point with electric field gradients, 2 runs (12 atoms, spin-polarised): 46 s (600 k-points) and 74 s (1,352 k-points) on 16 vCPUs (AMD EPYC).", "r²SCAN single point (12 atoms, 600 k-points, spin-polarised): 46 s on 16 vCPUs (AMD EPYC).", "Together these used 44 vCPU-minutes."]}}